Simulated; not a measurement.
{"material": "amorphous Zr₂Al₂O₇", "defect": "holes trapped by the film itself, singly and as a closed-shell pair", "method": "These results are calculated by density functional theory, in the hybrid HSE06 unless a key names another functional. The film is modelled by 6 periodic cells, with no surface, which were chosen from 8 for a low energy and a wide gap. First the learned potential PET-MAD-S 1.6 quenched them from the melt at about 60 K/ps, with springs to keep hot anions from pairing. r²SCAN then aged each by keeping whichever of over 100 local disturbances lowered it, and r²SCAN+rVV10 relaxed it to zero stress. Plain r²SCAN then relaxed its atoms once more. Each site is one cell, with the deepest trap that was found in it at each charge. A pair can lie elsewhere than a single carrier, or switch several bonds, so U needn't be one trap's. Our plane-wave PAW DFT code relaxed each charge at fixed volume and spin, first in r²SCAN (500 eV) from distorted starts and from the neighbouring charges' structures, and then in HSE06 (450 eV) from the best of those, at Γ. Spin–orbit coupling and zero-point motion are left out. Charged cells have Kumagai and Oba's correction, and vertical levels that of Gake et al., both in our own code, with the film's dielectric constants from perturbation theory in r²SCAN, at Γ in one to three of its cells.", "known_error": "In our tests, mostly on vacancies, H and main-group guests in oxides and nitrides, a site's thermodynamic level in HSE06 moved by 0.05 eV in VASP at the same structures (root mean square), by 0.2 in a cell four times as large, and by 0.2 with 60% more starts, which moved a mean of six sites by 0.1. Most hardly moved, and a few by 1 eV or more. Those starts moved HSE06's vertical levels by 0.4 eV, and formation energies in both HSE06 and r²SCAN by 0.2, apart from two sites in Si₃N₄. Where we compared them, HSE06's gaps of such cells lay from about 1.5 eV under measured ones (SiO₂ and AlN) to about 1 over (Nb₂O₅), so whether a level near an edge is in a real film's gap isn't settled.", "check_against_measurements": "In HSE06, eleven vertical levels in amorphous oxides were 0.9 eV from measured absorption, photoemission and detrapping energies (root mean square), which misses our bar of 0.6, though an absorption also has the attraction that these leave out. The error in a change was 1.2 eV, against 2.1 for predicting none. HSE06's thermodynamic levels in two silicate glasses failed against redox potentials in melts: under 80% of pairs were in order, and changes were worse than predicting none. A melt compensates each charge and these cells don't, and the errors follow the defect's charge, by about 1 eV for each unit.", "definitions": "A level is the Fermi level at which two relaxed charges are equal in energy, whatever barrier lies between them. A vertical level keeps the atoms of its first charge, and has no attraction between electron and hole. Each method's edges are its own highest filled and lowest empty levels of the same cell with nothing added. They can be tail states, and they and the film's own traps can lie on the miscoordinated atoms that a fast quench leaves. U is the level at which a charge gains an electron less that at which it loses one. A carrier counts as spread if under about half of it lies in a sphere of 15 atoms' volume. So small a cell can't hold a shallow, hydrogen-like state. A state with no unpaired electron is spin-restricted. Each method has its own state of each charge, which is the lowest that it found, except that one with a spread carrier has to be 0.7 eV lower to count. Charges that weren't tried can be lower, as the film itself can trap further carriers. A bond is any contact within 0.45 Å of the covalent radii's sum that no third atom bridges at over 80°. An atom's spin or share is that in its Voronoi cell.", "charges_tried": ["+2", "+1", "0"], "site": "1 of 6", "the_host_cells_atoms_by_number_of_bonds_in_r2scan": {"Al": {"4": 6, "5": 12, "6": 2}, "O": {"3": 49, "4": 20, "5": 1}, "Zr": {"5": 1, "6": 5, "7": 11, "8": 3}}, "structure_before_relaxing_made_from_the_r2scan_host": {"lattice_angstrom": [[10.687, 0.014, -0.02], [0.013, 10.925, -0.003], [-0.019, -0.003, 10.468]], "positions_angstrom": {"Al1": [6.76, 8.61, 7.38], "Al2": [6.93, 5.65, 7.02], "Al3": [1.57, 10.05, 5.78], "Al4": [-0.47, 3.11, 3.59], "Al5": [4.49, 10.68, 9.73], "Al6": [6.2, 10.56, 2.06], "Al7": [4.22, 9.47, 6.69], "Al8": [9.28, 9.75, 7.52], "Al9": [1.66, 5.19, 5.63], "Al10": [7.29, 9.53, 4.71], "Al11": [7.59, 9.87, 10.31], "Al12": [4.49, 6.7, 8.56], "Al13": [7.41, 6.09, 4.16], "Al14": [9.52, 4.32, 1.08], "Al15": [3.92, 2.64, 0.07], "Al16": [1.07, 5.98, 2.55], "Al17": [9.47, 0.79, 5.26], "Al18": [6.32, 3.26, 4.87], "Al19": [4.49, 6.58, 5.16], "Al20": [0.92, 8.93, 2.6], "O21": [3.4, 10.61, 5.44], "O22": [5.0, 8.1, 7.64], "O23": [8.96, 2.8, 2.08], "O24": [4.42, 8.3, 1.84], "O25": [9.03, 2.48, 4.87], "O26": [7.28, 6.44, 2.33], "O27": [1.85, 5.67, 0.85], "O28": [8.64, 0.37, 6.73], "O29": [8.76, 5.89, 5.44], "O30": [1.59, 9.46, 4.12], "O31": [7.3, 7.07, 8.02], "O32": [1.84, 4.18, 7.26], "O33": [-0.1, 4.56, 2.58], "O34": [3.35, 9.39, 9.82], "O35": [4.6, 3.74, 5.22], "O36": [5.9, 10.43, 0.28], "O37": [7.5, 9.87, 8.48], "O38": [0.56, 0.66, 5.73], "O39": [7.86, 1.96, 8.69], "O40": [0.34, 3.85, 5.24], "O41": [8.67, 10.65, 4.12], "O42": [4.57, 6.05, 3.49], "O43": [3.37, 0.95, -0.08], "O44": [6.15, 1.55, 5.48], "O45": [7.76, 4.23, 10.83], "O46": [3.23, 2.04, 6.56], "O47": [9.56, 6.17, 0.76], "O48": [4.72, 6.81, 10.28], "O49": [3.39, 5.73, 6.22], "O50": [5.83, 9.82, 3.61], "O51": [10.38, 10.58, 8.75], "O52": [10.85, 1.46, 3.15], "O53": [6.22, 6.38, 5.51], "O54": [2.86, 2.98, 1.46], "O55": [1.32, 1.43, 8.67], "O56": [3.83, 11.28, 2.9], "O57": [-0.14, 3.57, 10.28], "O58": [8.04, 7.96, 3.96], "O59": [2.02, 7.59, 2.29], "O60": [8.65, 0.41, 0.11], "O61": [5.28, 2.63, 3.27], "O62": [5.44, 5.22, 8.05], "O63": [10.5, 7.3, 3.24], "O64": [6.11, 9.84, 6.15], "O65": [4.06, 8.25, 5.14], "O66": [10.73, 9.19, 6.3], "O67": [0.7, 6.62, 6.08], "O68": [2.1, 5.26, 3.86], "O69": [5.67, 2.58, 10.62], "O70": [5.45, 2.52, 7.94], "O71": [8.13, 8.13, -0.07], "O72": [1.08, 8.46, 9.91], "O73": [8.28, 4.87, 8.16], "O74": [7.13, 3.94, 6.31], "O75": [0.46, 0.96, 0.63], "O76": [10.11, 9.51, 1.95], "O77": [4.85, 10.79, 8.02], "O78": [7.09, 1.13, 2.26], "O79": [2.7, 6.63, 8.82], "O80": [5.02, 4.55, 1.55], "O81": [10.09, 2.78, 7.62], "O82": [0.17, 5.92, 8.7], "O83": [8.25, 8.75, 6.21], "O84": [7.69, 9.65, 1.75], "O85": [3.33, 3.76, 9.31], "O86": [1.99, 10.05, 1.59], "O87": [2.6, 2.41, 3.89], "O88": [2.4, 9.23, 7.21], "O89": [7.17, 4.32, 3.7], "O90": [9.74, 8.08, 8.17], "Zr91": [3.94, 3.85, 7.23], "Zr92": [2.01, 1.23, 2.18], "Zr93": [6.78, 3.53, 9.09], "Zr94": [1.47, 4.69, 9.6], "Zr95": [6.59, 0.8, 7.35], "Zr96": [9.14, 0.49, 2.08], "Zr97": [9.2, 3.98, 6.33], "Zr98": [3.71, 4.08, 3.12], "Zr99": [3.67, 9.29, 3.45], "Zr100": [9.92, 1.6, 9.38], "Zr101": [9.8, 7.68, 5.22], "Zr102": [2.82, 7.72, 0.36], "Zr103": [8.96, 6.59, 9.25], "Zr104": [1.26, 2.2, 6.86], "Zr105": [5.43, 6.49, 1.69], "Zr106": [4.16, 1.43, 4.74], "Zr107": [1.51, 10.52, 9.91], "Zr108": [8.81, 7.86, 1.89], "Zr109": [6.8, 3.1, 1.9], "Zr110": [1.06, 7.73, 7.9]}}, "gap_in_hse06_ev": 5.54, "gap_in_r2scan_ev": 4.32, "levels": [{"charges": "+2/+1", "above_valence_edge_in_hse06_ev": 1.45, "below_conduction_edge_in_hse06_ev": 4.09, "above_valence_edge_in_r2scan_ev": 0.39}, {"charges": "+1/0", "above_valence_edge_in_hse06_ev": 1.0, "below_conduction_edge_in_hse06_ev": 4.54, "above_valence_edge_in_r2scan_ev": 0.26}, {"charges": "+2/0", "above_valence_edge_in_hse06_ev": 1.23, "below_conduction_edge_in_hse06_ev": 4.31, "above_valence_edge_in_r2scan_ev": 0.32}], "vertical_levels": [{"from_charge": "+2", "to_charge": "+1", "above_valence_edge_in_hse06_ev": 5.29, "below_conduction_edge_in_hse06_ev": 0.26}, {"from_charge": "+1", "to_charge": "0", "above_valence_edge_in_hse06_ev": 2.76, "below_conduction_edge_in_hse06_ev": 2.78}], "u_by_charge_in_hse06_ev": {"+1": -0.45}, "states_in_hse06": [{"charge": "+2", "unpaired_electrons": 0, "carriers": "bound", "lowest_of_the_charges_tried_at_fermi_levels": "below 1.23 eV", "correction_included_in_hse06_ev": 0.37, "new_bonds_between_anions": ["O51–O55 at 1.46 Å"], "trapped_pairs": [{"what": "two holes, in a new bond", "mainly_on": [{"atom": "O51", "bonds": "O at 1.46, Zr at 2.16, Zr at 2.20, Al at 2.22 Å"}, {"atom": "O55", "bonds": "O at 1.46, Zr at 2.18, Zr at 2.24, Zr at 2.74 Å"}]}], "unpaired_electrons_tried_in_either_method": [0], "starts": {"HSE06": 2, "r²SCAN": 11}, "largest_force_ev_per_angstrom": 0.017, "relaxed_positions_of_atoms_that_moved_over_0.15_angstrom": {"Al4": [-0.61, 3.17, 3.53], "Al8": [9.23, 9.71, 7.38], "O51": [10.71, 10.77, 8.65], "O54": [2.9, 2.91, 1.6], "O55": [1.07, 0.81, 8.46], "O56": [3.72, 11.36, 3.02], "O60": [8.78, 0.35, 0.01], "O81": [10.32, 2.73, 7.51], "O86": [1.98, 10.12, 1.73], "O87": [2.47, 2.42, 4.15], "O90": [9.77, 8.28, 8.35], "Zr92": [1.93, 1.28, 2.33], "Zr104": [1.27, 2.37, 6.22], "Zr107": [1.63, 10.47, 10.14]}}, {"charge": "+1", "unpaired_electrons": 1, "carriers": "bound", "correction_included_in_hse06_ev": 0.1, "atoms_with_most_spin": [{"atom": "O51", "spin": 0.51, "bonds": "Al at 1.95, Zr at 2.14, Zr at 2.21 Å"}, {"atom": "O55", "spin": 0.48, "bonds": "Zr at 2.15, Zr at 2.19, Zr at 2.23 Å"}], "other_minima": [{"uncorrected_energy_over_this_in_hse06_ev": 0.41, "unpaired_electrons": 1}, {"uncorrected_energy_over_this_in_hse06_ev": 0.58, "unpaired_electrons": 1}], "unpaired_electrons_tried_in_either_method": [1], "starts": {"HSE06": 7, "r²SCAN": 8}, "largest_force_ev_per_angstrom": 0.008, "relaxed_positions_of_atoms_that_moved_over_0.15_angstrom": {"O55": [1.23, 1.19, 8.52], "Zr104": [1.22, 2.26, 6.65]}}, {"charge": "0", "unpaired_electrons": 0, "lowest_of_the_charges_tried_at_fermi_levels": "above 1.23 eV", "unpaired_electrons_tried_in_either_method": [0], "starts": {"HSE06": 2, "r²SCAN": 4}, "largest_force_ev_per_angstrom": 0.008, "relaxed_positions_of_atoms_that_moved_over_0.15_angstrom": {"Al20": [0.98, 9.08, 2.54], "O24": [4.2, 8.19, 1.93], "O59": [1.66, 7.57, 2.06], "O63": [10.32, 7.09, 3.34]}}]}